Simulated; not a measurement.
{"formula": "Ag5Br5F2", "space_group": "C2/m", "property": "Bader charges", "method": {"name": "r²SCAN, with Bader's analysis of the density", "program": "our DFT code", "known_error": "In our tests on over 100 crystals, our DFT code's and VASP's mean charges of an element differed by 0.01 e in the median, and by about 0.3 e at most, in perchlorates, where our DFT code's match a calculation with all the electrons."}, "notes": ["Sites are numbered by element in the order of the structure's list, and are given only where an element's atoms differ by 0.05 e or more.", "A Bader charge is not an oxidation state: in a salt it's usually smaller, and in an alloy it also counts how the atoms share the space.", "Our own script averages the atoms' charges, and gives any maximum of the density on a bond between two like atoms of a non-metal or metalloid to those atoms.", "Electrons between the atoms, as in an electride, count as an atom's unless the density has a maximum there.", "The remaining notes are on the crystal's structure and ground state.", "Without a U, r²SCAN can turn an insulating oxide or halide with moments into a metal.", "r²SCAN can give a metal moments that are too large, or that the real one lacks, and can choose the wrong order."], "structure": {"cell": {"a": 13.218, "b": 3.8, "c": 10.949, "beta": 91.99}, "sites": [["Ag", "2a", 0, 0, 0], ["Ag", "4i", 0.1204, 0, 0.3888], ["Ag", "4i", 0.3932, 0, 0.2551], ["Br", "2d", 0, 0.5, 0.5], ["Br", "4i", 0.2435, 0, 0.6653], ["Br", "4i", 0.3627, 0, -0.0013], ["F", "4i", 0.007, 0, 0.7665]], "relaxed_in": "r²SCAN", "starting_structure": "a calculated one from the Alexandria database"}, "values": {"mean_charges_e": {"Ag": 0.69, "Br": -0.38, "F": -0.76}, "charges_of_unlike_sites_e": {"Ag1": 0.74, "Ag2": 0.64, "Ag3": 0.7, "Br1": -0.43, "Br2": -0.42, "Br3": -0.32}, "mean_basin_volumes_Å3": {"Ag": 19.0, "Br": 30.2, "F": 14.3}}, "ground_state": {"method": "r²SCAN", "program": "our DFT code", "energy_above_hull_meV_per_atom": 7, "magnetic_order": "antiferromagnetic"}, "run_times": {"this_property": ["Our DFT code, r²SCAN single point with Bader charges (24 atoms, 200 k-points, spin-polarised): 51 s on 16 vCPUs (AMD EPYC)."]}}